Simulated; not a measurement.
{"material": "Fd-3m C(111) on Fm-3m Al(111)", "what": "A dielectric film's permittivity, and the inverse capacitance of its ideal interface, calculated in r²SCAN+rVV10", "check_against_measurements": "The interface capacitance from this method failed its check against measurements, so it is only an ideal, abrupt interface's and shouldn't be taken for a real device's. On six measured capacitors it did worse than guessing, being about 60 m²/F too low for two of amorphous Al₂O₃, for which sapphire stood in, and from 7 too low to 9 too high for the others. The permittivities were far better than guessing, but also missed the bars that were set beforehand: the static one through a few crystals with soft modes, and the electronic one narrowly.", "cell": {"method": "Both lattices are from r²SCAN+rVV10 in VASP, and the electrode is strained to fit the film. This is the pair's smallest fit, whose faces needn't be those that would grow. The learned potential PET-MAD, with D3's dispersion, relaxed 32 placings and chose the endings and how the two lie. r²SCAN+rVV10 in our DFT code then relaxed the stack to 0.01 eV/Å, within any symmetry that it nearly had, and with the electrode's last 3 Å held where that potential left it. The DFT runs have no spin. It wasn't searched for unstable modes, and nothing tests whether the two would react.", "film": {"bulk_lattice_lengths_A": [3.559, 3.559, 3.559], "atoms": 92, "thickness_between_outer_atoms_A": 22.1, "plane_at_the_interface_before_relaxing": "4 C"}, "electrode": {"bulk_lattice_lengths_A": [3.978, 3.978, 3.978], "atoms": 15, "thickness_between_outer_atoms_A": 9.1, "plane_at_the_interface_before_relaxing": "3 Al", "strain_in_the_plane": "+3.3% and +3.3%"}, "shortest_distance_across": "2.05 Å, from the electrode's Al to the film's C"}, "warnings": ["Hydrogen closes the film's outer face."], "definitions": "The permittivity is along the film's normal. For a film of thickness t, 1/C per area is t/(ε ε₀) plus this one interface's inverse capacitance, and a capacitor's other interface adds its own. t counts from where the film would begin if all its atoms had the density of its middle, and each Å by which that plane is moved into the film adds 11.29/ε m²/F. A negative value only means that the film acts thinner than t. The added oxide thickness is the same quantity in Å of SiO₂. The electrode's imperfect screening is included. A small part of that, the Fermi level's rise within its bands, was worked out from its levels outside the program. Here t counts from 0.98 Å above the electrode's highest atom. Our DFT code's own output counts t from the input's dielectric_boundary, midway between the two sides, and lacks that small part, so it prints another value.", "with_relaxed_ions": {"method": "r²SCAN+rVV10, on 6×6 k-points with 0.15 eV of Gaussian smearing. A charged sheet over the film draws in 3×10¹² electrons per cm², and the values come from a straight line through the potential's change in the film. The ions relax in its field, at 0 K, with the film free along its normal and in shear but clamped in its plane. Constant forces cancel those that the first relaxation left.", "program": "Our DFT code (PAW, 500 eV)", "known_error": "The permittivity was a median of 4% from measurements at room temperature, on 39 crystals, but four of the five measured above 30 came out 18 to 110% too high. The inverse capacitance failed its check, and in trials on about 40 stacks a thicker film, a tighter relaxation or an electrode's finer k-mesh moved it by up to 0.8 m²/F, but for one that then fell into another structure.", "errors_from_the_lines_bend_and_any_leak_alone": {"permittivity": 0.05, "inverse_capacitance_m2_per_F": 0.2}, "static_permittivity": 5.83, "inverse_interface_capacitance_m2_per_F": -2.7, "added_oxide_thickness_A": -0.9}, "with_frozen_ions": {"method": "r²SCAN+rVV10, on 6×6 k-points with 0.15 eV of Gaussian smearing. A charged sheet over the film draws in 3×10¹² electrons per cm², and the values come from a straight line through the potential's change in the film. The ions are frozen.", "program": "Our DFT code (PAW, 500 eV)", "known_error": "The permittivity was 5% too high on average, against 36 measured crystals. This inverse capacitance wasn't compared with measurements. A k-mesh twice as fine moved it by up to 0.3 m²/F on ten electrodes. VASP repeated it within 0.5 on five of the six stacks that had a value in both codes.", "errors_from_the_lines_bend_and_any_leak_alone": {"permittivity": 0.05, "inverse_capacitance_m2_per_F": 0.2}, "electronic_permittivity": 5.83, "inverse_interface_capacitance_m2_per_F": -2.5, "added_oxide_thickness_A": -0.9}, "bulk_crystal": {"method": "The dielectric response of the film's bulk crystal in r²SCAN+rVV10, along the film's normal, at 0 K and in a fixed cell", "program": "our DFT code", "known_error": "Against measurements, the electronic value was 5% too high on average (41 crystals). The static one was a median of 5% off (43), but up to 60% too high where a mode is soft, and over three times too high in rutile.", "pressure_at_this_lattice_GPa": -0.5, "static_permittivity": 5.79, "electronic_permittivity": 5.79}, "structure": {"about": "As relaxed above. The first 92 atoms are the film's.", "cell_in_the_plane_A": [[5.033, 0.0], [-2.516, 4.359]], "symbols": "C C C C C C C C C C C C C C C C C C C C C C H C C C C C C C C C C C C C C C C C C C C C C H C C C C C C C C C C C C C C C C C C C C C C H C C C C C C C C C C C C C C C C C C C C C C H Al Al Al Al Al Al Al Al Al Al Al Al Al Al Al", "positions_A": "0.00 0.00 37.85; 1.26 0.73 37.36; 1.26 0.73 35.82; 0.00 1.45 35.30; 0.00 1.45 33.76; 0.00 0.00 33.25; 0.00 0.00 31.71; 1.26 0.73 31.20; 1.26 0.73 29.66; 0.00 1.45 29.14; 0.00 1.45 27.60; 0.00 0.00 27.09; 0.00 0.00 25.55; 1.26 0.73 25.03; 1.26 0.73 23.49; 0.00 1.45 22.98; 0.00 1.45 21.44; 0.00 0.00 20.93; 2.52 4.36 19.38; 1.26 0.73 18.87; 1.27 0.73 17.31; 0.00 1.44 16.82; 0.00 0.00 38.96; -1.26 2.18 37.85; 0.00 2.91 37.36; 0.00 2.91 35.82; -1.26 3.63 35.30; -1.26 3.63 33.76; -1.26 2.18 33.25; -1.26 2.18 31.71; 0.00 2.91 31.20; 0.00 2.91 29.66; -1.26 3.63 29.14; -1.26 3.63 27.60; -1.26 2.18 27.09; -1.26 2.18 25.55; 0.00 2.91 25.03; 0.00 2.91 23.49; -1.26 3.63 22.98; -1.26 3.63 21.44; -1.26 2.18 20.93; 3.77 2.18 19.38; 0.00 2.91 18.88; 0.00 2.91 17.31; -1.27 3.63 16.82; -1.26 2.18 38.96; 2.52 0.00 37.85; 3.78 0.73 37.36; 3.78 0.73 35.82; 2.52 1.45 35.30; 2.52 1.45 33.76; 2.52 0.00 33.25; 2.52 0.00 31.71; 3.78 0.73 31.20; 3.78 0.73 29.66; 2.52 1.45 29.14; 2.52 1.45 27.60; 2.52 0.00 27.09; 2.52 0.00 25.55; 3.78 0.73 25.03; 3.78 0.73 23.49; 2.52 1.45 22.98; 2.52 1.45 21.44; 2.52 0.00 20.93; 2.52 0.00 19.38; 3.78 0.73 18.87; 3.77 0.73 17.31; 2.52 1.45 16.82; 2.52 0.00 38.96; 1.26 2.18 37.85; 2.52 2.91 37.36; 2.52 2.91 35.82; 1.26 3.63 35.30; 1.26 3.63 33.76; 1.26 2.18 33.25; 1.26 2.18 31.71; 2.52 2.91 31.20; 2.52 2.91 29.66; 1.26 3.63 29.14; 1.26 3.63 27.60; 1.26 2.18 27.09; 1.26 2.18 25.55; 2.52 2.91 25.03; 2.52 2.91 23.49; 1.26 3.63 22.98; 1.26 3.63 21.44; 1.26 2.18 20.93; 1.26 2.18 19.38; 2.52 2.91 18.87; 2.51 2.90 17.31; 1.27 3.64 16.82; 1.26 2.18 38.96; -0.84 1.45 6.00; 0.00 2.91 8.27; -1.68 2.90 10.52; -0.81 1.45 12.74; 0.00 2.91 15.07; 1.68 2.91 6.00; 0.00 0.00 8.27; 3.35 0.01 10.52; 1.67 2.93 12.74; 0.00 0.00 15.04; -0.84 4.36 6.00; 2.52 1.45 8.27; 0.85 1.45 10.52; -0.86 4.34 12.74; 2.52 1.45 14.76"}, "run_times": ["structure search with the learned potential PET-MAD and D3 (107 atoms): 310 s on 16 vCPUs (AMD EPYC).", "r²SCAN+rVV10 relaxation of the stack in our DFT code (107 atoms): 59 s on 16 vCPUs (AMD EPYC).", "r²SCAN+rVV10 gating of the stack with frozen ions in our DFT code (107 atoms): 97 s on 16 vCPUs (AMD EPYC).", "r²SCAN+rVV10 gating of the stack with relaxed ions in our DFT code (107 atoms): 300 s on 16 vCPUs (AMD EPYC).", "r²SCAN+rVV10 dielectric response of the bulk crystal in our DFT code (2 atoms): 11 s on 16 vCPUs (AMD EPYC)."]}